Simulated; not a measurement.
{"formula": "Sr2InGaO5", "space_group": "Cmc2_1", "property": "electronic permittivity and Born charges", "method": {"name": "HSE06 perturbation theory, with the ions held, on the structure from r²SCAN", "program": "dft", "known_error": "In our tests of HSE06 on 19 crystals without moments, the electronic permittivity was typically 2% from the measured one, and at worst 35% too low."}, "notes": ["The indices and the reflectance, at normal incidence, hold well below the gap and above the vibrations, and the polarisability is by Clausius and Mossotti's relation. A single permittivity is a mean over directions, and the single index and the reflectance follow from the mean electronic permittivity. The principal indices are listed lowest first, and the birefringence is their spread.", "Tensors have x along a and y in the plane of a and b, and a Born tensor is that of the atom at its site's listed position, with a row for each direction of the field. An element's sites are numbered in the structure's order.", "The structure's stability wasn't tested in HSE06.", "The remaining notes are on the crystal's structure and ground state.", "The gap in r²SCAN is typically 20 to 30% too narrow, by our tests."], "caution": "Some of these results are doubtful; see the notes after them.", "structure": {"cell": {"a": 3.286, "b": 14.198, "c": 10.529}, "sites": [["Sr", "4a", 0, 0.1184, 0], ["Sr", "4a", 0, 0.1324, 0.4251], ["In", "4a", 0, 0.2177, 0.7047], ["Ga", "4a", 0, 0.4948, 0.2376], ["O", "4a", 0, 0.0539, 0.6758], ["O", "4a", 0, 0.2868, 0.0685], ["O", "4a", 0, 0.2955, 0.3385], ["O", "4a", 0, 0.3764, 0.6962], ["O", "4a", 0, 0.5002, 0.9121]], "relaxed_in": "r²SCAN", "starting_structure": "a calculated one from the Alexandria database"}, "values": {"electronic_permittivity": 3.67, "refractive_index": 1.92, "principal_refractive_indices": [1.878, 1.917, 1.951], "birefringence": 0.074, "reflectance_below_the_gap": 0.099, "electronic_polarisability_Å3_per_formula_unit": 13.8, "electronic_permittivity_tensor": [[3.81, 0, 0], [0, 3.68, 0], [0, 0, 3.53]], "born_charges_e": [{"site": "Sr1", "mean": 2.49, "tensor": [[2.35, 0, 0], [0, 2.48, 0.11], [0, 0.16, 2.65]]}, {"site": "Sr2", "mean": 2.48, "tensor": [[2.38, 0, 0], [0, 2.57, 0.1], [0, 0.17, 2.48]]}, {"site": "In", "mean": 3.26, "tensor": [[3.66, 0, 0], [0, 3.36, 0.02], [0, -0.07, 2.76]]}, {"site": "Ga", "mean": 2.81, "tensor": [[2.98, 0, 0], [0, 2.96, -0.09], [0, -0.1, 2.47]]}, {"site": "O1", "mean": -2.16, "tensor": [[-2.53, 0, 0], [0, -2.32, 0.1], [0, 0.12, -1.64]]}, {"site": "O2", "mean": -2.28, "tensor": [[-2.57, 0, 0], [0, -1.94, 0.14], [0, 0.06, -2.33]]}, {"site": "O3", "mean": -2.23, "tensor": [[-2.5, 0, 0], [0, -2.0, -0.03], [0, -0.06, -2.2]]}, {"site": "O4", "mean": -2.23, "tensor": [[-1.76, 0, 0], [0, -2.91, -0.12], [0, -0.23, -2.04]]}, {"site": "O5", "mean": -2.12, "tensor": [[-2.0, 0, 0], [0, -2.21, -0.21], [0, -0.06, -2.15]]}]}, "ground_state": {"method": "r²SCAN", "program": "dft", "energy_above_hull_meV_per_atom": 21, "magnetic_order": "none"}, "notes_on_the_results": {"notes": ["Those differ slightly, which adds to the error of any difference between the runs, and can by itself fail a check.", "The field's k-mesh was a little too coarse. So HSE06's response is corrected by two thirds of the change that r²SCAN shows from that mesh to a converged one, since HSE06's electronic permittivity changed by about that share in our tests. Uncorrected, the mean electronic permittivity is 3.63."]}, "run_times": {"this_property": ["HSE06 single point (18 atoms, 10 k-points): 8 s on 16 vCPUs (AMD EPYC).", "HSE06 DFPT permittivity and Born charges with their ground state (18 atoms, 10 k-points): 4.1 min on 16 vCPUs (AMD EPYC).", "r²SCAN DFPT permittivity and Born charges with their ground state (18 atoms, 10 k-points): 2.2 min on 4 vCPUs (Intel Xeon).", "r²SCAN DFPT permittivity and Born charges with their ground state (18 atoms, 81 k-points, further k-points of its own for the field's response): 18 s on 16 vCPUs (AMD EPYC).", "Together these used 81 vCPU-minutes."]}}